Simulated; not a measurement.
{"subject": "Diffusion of one Y adatom on W(110)", "series": ["Adatoms on W(110), in which the adatom changes", "Y adatoms on metals' bcc (110) faces, in which the substrate's metal changes"], "substrate": "The cell has W₆₄ and one adatom, in 10.95 × 10.95 Å at 109°, and is 22.2 Å high. It was cut from the bcc crystal (a = 3.162 Å in r²SCAN+rVV10), with close-packed rows along x, and its lowest 32 atoms are held. The clean slab was relaxed in each semilocal method, also from one random shake, which found nothing lower by over 0.02 eV. No other reconstruction was tried, whatever the real face does.", "method": {"r²SCAN+rVV10": "Plane-wave PAW in the DFT code, with a cutoff of 450 eV (the middle of a smooth one), 3 × 3 k-points centred on Γ, Gaussian smearing of 0.15 eV extrapolated to zero, and a dipole correction. Spin is collinear, with a free moment. Each site and saddle is converged to 0.03 eV/Å on DFT's own forces, and each saddle's DFT curvature along its path is negative or nearly zero, unless a doubt says otherwise. Forces had an SCF tolerance of 1e-6 eV an atom, which is looser than the default. Each energy had the default, and the program's search for lower electronic states.", "PBEsol": "Converged in the same way at its own lattice constant (-0.2%), with a cutoff of 420 eV. Its points began at r²SCAN+rVV10's, and it had no search of its own for other sites or paths.", "RPBE": "Converged in the same way at its own lattice constant (+1.1%), with a cutoff of 420 eV. Its points began at r²SCAN+rVV10's, and it had no search of its own for other sites or paths.", "search": "The learned potential PET-MAD-S v1.6.0 and then PET-OMAD-S v1.0.0, corrected to this case's 12 r²SCAN+rVV10 points, proposed the structures. From 6 unlike places it found 1 site and traced 2 paths between sites, and 4 exchanges with one surface atom, of which DFT followed the lowest if it came within about 0.6 eV of the hops. Every energy here is DFT's, but which sites a saddle joins, and the stability of each point in other directions, rest on that corrected potential. An exchange that DFT didn't follow can still end far below the adatom's lowest site.", "left_out": "The energies have no zero-point or thermal part, and no spin–orbit coupling. The cell is neutral, and the surface has no defects but those named."}, "known_errors": ["Against 87 measured barriers on flat faces, mostly of metals, r²SCAN+rVV10's median error is 26% (0.08 eV), more often too high than too low, which misses our mark of 20%. Between cases that share an adatom or a substrate and differ by over 0.1 eV, it has the right order in 169 of 186 pairs, with a mean error of 47% of the mean difference. The measurements have errors too, and those of different laboratories sometimes differ severalfold. On the 67 that all three have, the median errors are 25% in r²SCAN+rVV10, 26% in PBEsol and 19% in RPBE.", "Against 26 measured adsorption energies of metal atoms, nearly all on metals, r²SCAN+rVV10's median error is 26% (0.53 eV; always guessing the measured median gives 15%), and it binds too strongly in 21. That misses our mark of 10%.", "A harder search from other starts, begun on another potential, was made for 24 random cases of this sort. It changed none of 31 barriers by over 0.03 eV, and 2 more had a value in only one of the searches. Rearranged structures are only met by chance, and it met one over 0.1 eV below the usual search's lowest in 1 of those cases. In one its lowest site was 1.6 eV (20%) higher.", "In 15 random cases on flat metals, two more layers with a finer k-mesh and more vacuum changed barriers by a mean of 0.01 eV (2% of their mean size) and at most 0.03 eV, and adsorption energies by a mean of 0.04 eV (1% or less of their mean size) and at most 0.14 eV. In 1 case the larger cell gave no barrier. In one more the two cells' lowest sites were unlike structures, 2.8 eV apart.", "In 11 random cases on flat metals, a wider cell changed barriers by a mean of 0.01 eV (3% of their mean size) and at most 0.07 eV, and adsorption energies by a mean of 0.04 eV (1% of their mean size) and at most 0.11 eV. In one more the two cells' lowest sites were unlike structures, 1.1 eV apart."], "meanings": "An adsorption energy is from the clean slab and the free atom, and is negative where the atom binds. A barrier for hopping is the highest saddle on the lowest route that was found from the adatom's lowest site to a copy of it, less that site's energy. A structure counts as rearranged, and not as a site, if an atom of the slab has left its place, or if the adatom lies over 2 Å below where it would touch the slab from above (by covalent radii).", "energies_eV": {"barrier for hopping, in the easiest direction": {"r²SCAN+rVV10": 0.286, "PBEsol": 0.302, "RPBE": 0.286}, "adsorption energy": {"r²SCAN+rVV10": -5.517, "PBEsol": -5.682, "RPBE": -4.784}}, "agreement_between_methods": ["The barrier for hopping spans 0.016 eV among these 3 methods, or 5% of their mean size.", "The adsorption energy spans 0.898 eV among these 3 methods, or 17% of their mean size.", "They agree on the sign of each energy that more than one of them gives."], "rates_per_second": {"about": "At 25, 100, 250 and 400 °C, for crossing one copy of that saddle from the site that its barrier counts from, by transition-state theory with no tunnelling or recrossing. Every method takes r²SCAN+rVV10's prefactors, which treat the adatom alone, on a held slab, as a quantum harmonic oscillator. The prefactors haven't been checked against measurements, and an error of 0.1 eV in a barrier changes a rate 49-fold at 25 °C and 5.6-fold at 400 °C.", "hopping, in the easiest direction": {"prefactor": "1.7e12, 1.7e12, 1.7e12, 1.7e12 (from vibrations of 1.7, 2.1 and 5.6 THz at the site, and 2.1 and 5.5 THz across the saddle)", "r²SCAN+rVV10": "2.5e7, 2.4e8, 3.0e9, 1.3e10", "PBEsol": "1.4e7, 1.4e8, 2.1e9, 9.5e9", "RPBE": "2.5e7, 2.4e8, 3.0e9, 1.3e10", "fastest_over_slowest": "1.9, 1.6, 1.4, 1.3"}}, "routes_in_r²SCAN+rVV10": {"barrier for hopping, in the easiest direction": "Routes of this height span the whole plane. On the corrected potential one of them has 1 move, of 2.7 Å, and advances by (-2.7, 0.0) Å."}, "sites_and_saddles_in_r²SCAN+rVV10": {"lowest site": {"place": "a long bridge (the lattice's own site)", "nearest_neighbours_A": "2 W at 2.86, 2 W at 3.20", "height_over_the_clean_slab's_outermost_atom_A": 2.35, "most_displaced_atom_of_the_slab": "W, by 0.05 Å", "adatom's_Bader_charge_e": 1.3, "adatom's_Hirshfeld_moment_muB": 0.0, "change_in_the_work_function_eV": -1.34, "atoms_around_the_adatom_A": "Y 0.00 0.00 0.00; W -0.93 -1.32 -2.36; W 0.93 1.32 -2.36; W 1.81 -1.28 -2.31; W -1.81 1.28 -2.31; W 0.02 -3.87 -2.33; W 3.66 1.27 -2.33; W -3.66 -1.27 -2.33; W -0.02 3.88 -2.33; W 0.00 0.00 -4.53"}, "saddle of the hop": {"energy_over_the_lowest_site_eV": 0.286, "place": "a short bridge", "nearest_neighbours_A": "2 W at 2.80", "height_over_the_clean_slab's_outermost_atom_A": 2.37, "most_displaced_atom_of_the_slab": "W, by 0.08 Å", "adatom's_Bader_charge_e": 1.29, "adatom's_Hirshfeld_moment_muB": 0.0, "change_in_the_work_function_eV": -1.34, "adatom's_rough_share_of_the_motion_along_the_path": 0.98, "atoms_around_the_adatom_A": "Y 0.00 0.00 0.00; W 0.44 -1.36 -2.40; W -0.44 1.36 -2.40; W -2.26 -1.27 -2.33; W 2.26 1.28 -2.33; W 3.17 -1.29 -2.33; W -3.16 1.30 -2.33"}}, "clean_surface": {"work_function_eV": {"r²SCAN+rVV10": 4.98, "PBEsol": 4.91, "RPBE": 4.67}, "top_layer's_d_band_centre_from_the_Fermi_level_eV": {"r²SCAN+rVV10": {"W": 0.0}}}, "free_atom": {"moment_muB": {"r²SCAN+rVV10": 1.0, "PBEsol": 1.0, "RPBE": 1.0}}, "run_times": ["r²SCAN+rVV10 relaxation of a bulk metal in the DFT code (1 atoms): 9 s on 8 vCPUs (AMD EPYC).", "r²SCAN+rVV10 relaxation of a clean slab (64 atoms): 432 s on 16 vCPUs (AMD EPYC).", "search for sites and paths on the learned potential PET-MAD-S v1.6.0 (65 atoms): 259 s on 8 vCPUs (AMD EPYC).", "r²SCAN+rVV10 single points that steer the search in the DFT code, 3 runs (65 atoms): 19 to 22 s each on one H100.", "search for sites and paths on the learned potential PET-OMAD-S v1.0.0, corrected to the DFT points so far, 2 runs (65 atoms): 132 to 179 s each on 8 vCPUs (Intel Xeon).", "r²SCAN+rVV10 points that settle a minimum, and its search for lower states, in the DFT code (65 atoms): 55 s on one H100.", "r²SCAN+rVV10 points that settle a saddle, and its search for lower states, in the DFT code (65 atoms): 59 s on one H100.", "r²SCAN+rVV10 single point of a clean slab, with the search for lower states, in the DFT code (64 atoms): 322 s on 16 vCPUs (AMD EPYC).", "r²SCAN+rVV10 states of a free atom in the DFT code (1 atoms): 132 s on 8 vCPUs (Intel Xeon).", "r²SCAN+rVV10 single points for the adatom's vibrations in the DFT code, 2 runs (65 atoms): 25 to 35 s each on one H100.", "PBEsol relaxation of a bulk metal in the DFT code (1 atoms): 8 s on 8 vCPUs (AMD EPYC).", "PBEsol relaxation of a clean slab, 2 runs (64 atoms): 22 to 196 s each on 16 vCPUs (AMD EPYC).", "PBEsol single point of a clean slab, with the search for lower states, in the DFT code (64 atoms): 198 s on 16 vCPUs (AMD EPYC).", "PBEsol states of a free atom in the DFT code (1 atoms): 35 s on 8 vCPUs (Intel Xeon).", "PBEsol points that settle a minimum, and its search for lower states, in the DFT code (65 atoms): 27 s on one H100.", "PBEsol points that settle a saddle, and its search for lower states, in the DFT code (65 atoms): 31 s on one H100.", "RPBE relaxation of a bulk metal in the DFT code (1 atoms): 7 s on 8 vCPUs (AMD EPYC).", "RPBE relaxation of a clean slab, 2 runs (64 atoms): 18 to 209 s each on 16 vCPUs (AMD EPYC).", "RPBE single point of a clean slab, with the search for lower states, in the DFT code (64 atoms): 231 s on 16 vCPUs (AMD EPYC).", "RPBE states of a free atom in the DFT code (1 atoms): 20 s on 8 vCPUs (AMD EPYC).", "RPBE points that settle a minimum, and its search for lower states, in the DFT code (65 atoms): 39 s on one H100.", "RPBE points that settle a saddle, and its search for lower states, in the DFT code (65 atoms): 35 s on one H100."]}